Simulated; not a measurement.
{"formula": "FeCoNiIr", "space_group": "Pmmm", "property": "Bader charges", "method": {"name": "r²SCAN, with Bader's analysis of the density", "program": "our DFT code", "known_error": "In our tests on over 100 crystals, our DFT code's and VASP's mean charges of an element differed by 0.01 e in the median, and by about 0.3 e at most, in perchlorates, where our DFT code's match a calculation with all the electrons."}, "notes": ["A Bader charge is not an oxidation state: in a salt it's usually smaller, and in an alloy it also counts how the atoms share the space.", "Our own script averages the atoms' charges, and gives any maximum of the density on a bond between two like atoms of a non-metal or metalloid to those atoms.", "Electrons between the atoms, as in an electride, count as an atom's unless the density has a maximum there.", "The values leave out spin–orbit coupling.", "The remaining notes are on the crystal's structure and ground state.", "r²SCAN puts the magnetic metals Cr, Fe and Co too low in energy beside many of their compounds, so one that has been made can seem unstable, most of all where that element is among its competing phases.", "r²SCAN can give a metal moments that are too large, or that the real one lacks, and can choose the wrong order."], "values": {"mean_charges_e": {"Fe": 0.63, "Co": 0.26, "Ni": -0.03, "Ir": -0.86}, "mean_basin_volumes_Å3": {"Fe": 9.9, "Co": 10.4, "Ni": 10.8, "Ir": 17.2}}, "structure": {"cell": {"a": 3.565, "b": 3.703, "c": 3.661}, "sites": [["Fe", "1a", 0, 0, 0], ["Co", "1f", 0.5, 0.5, 0], ["Ni", "1d", 0.5, 0, 0.5], ["Ir", "1g", 0, 0.5, 0.5]], "relaxed_in": "r²SCAN", "starting_structure": "a calculated one from the Alexandria database"}, "ground_state": {"method": "r²SCAN", "program": "our DFT code", "energy_above_hull_meV_per_atom": 45, "magnetic_order": "ferromagnetic"}, "run_times": {"this_property": ["Our DFT code, r²SCAN single point with Bader charges (4 atoms, 4,368 k-points, spin-polarised): 54 s on 16 vCPUs (Intel Xeon)."]}}